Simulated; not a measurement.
{"material": "amorphous Hf₀.₈Sr₀.₂O₁.₈ on 4H-SiC", "family": "amorphous insulators on GaN and silicon carbide", "design": {"channel": "4H-SiC", "host": "Hf", "guest": "Sr", "share": 0.2, "nitrogen": 0}, "what": "one periodic stack of amorphous Hf₀.₈Sr₀.₂O₁.₈ and 4H-SiC(0001), with two interfaces", "formula": "Hf28Sr7C120H24O75Si120", "method": "Quenched from the melt with the learned potential PET-MAD, and partly relaxed in r²SCAN with the channel's inner planes held. The barriers use this stack's line-up, HSE06 edges for the channel, and dielectric-dependent PBE0 edges for the vibrating glass. The channel is two mirrored halves, whose backs are capped with hydrogen and face each other across a gap.", "check_against_measurements": {"summary": "Barriers for holes were compared with 18 photoemission values from three groups, mostly of simple oxides on GaN. A change of insulator within one group's values was 0.63 eV off, against 1.03 eV for predicting no change, but among the metal oxides alone it was hardly better than predicting no change. Barriers for electrons failed the same check (1.6 eV off, no better than no change), and oxynitrides, the interface's own dipole and the other properties are unchecked.", "properties": {"barrier for holes": {"bar": "missed, with an error in a change of 0.63 eV, where 0.5 was allowed and predicting no change gives 1.03", "least_change_taken_as_resolved": "0.65 eV"}}, "failed": {"barrier for electrons": "an error in a change of 1.63 eV, against a bar of 0.50 and 1.60 for predicting no change"}}, "known_limit": "Against 12 measured cases on GaN and SiC, ten of this method's conduction edges were within about 0.8 eV, as often high as low. MgO's was about 3 eV too low, and that of an oxide of Al and Ti 1.5 eV too high. So a change in the barrier for electrons between insulators was no better than predicting none.", "caveats": ["By our own rule, a cell is partly crystallised if its cations' strongest Bragg peak is over half a perfect crystal's. Glassy ones have 0.15 to 0.4 of it, and some lie between.", "The hybrid's gaps of these glasses can miss those of real films by about 2 eV either way. Silica's is 9.9 eV against a measured 8.9 (Afanas'ev and Stesmans, 2000), and MgO's barriers on GaN are 2.3 eV for holes and 0.1 for electrons, against a measured 1.2 and 2.8 (Supardan and colleagues, 2019)."], "against_photoemission": "This very pair wasn't compared. In the check's HfO₂ on 4H-SiC, the insulator's conduction edge over the channel's valence edge is 0.23 eV above one group's measured value, and the barrier for holes is 0.57 eV above one group's measured value. This design may miss by another amount.", "quench_ps": 13.8, "partly_crystallised": false, "strongest_bragg_peak_of_the_cations": 0.257, "barriers_ev": {"electrons": 0.8, "holes": 2.401}, "r2scan_gap_at_one_k_point_ev": 2.601, "largest_force_left_ev_angstrom": 0.199, "structure_from_learned_potential": {"lattice_angstrom": [[9.228, 5.328, 0.0], [-9.228, 5.328, 0.0], [0.0, 0.0, 45.371]], "sites_fractional": [["Si", 0.008, 0.5108, 0.6056], ["Si", 0.1749, 0.8386, 0.6063], ["Si", 0.0045, 0.0031, 0.6036], ["Si", 0.1653, 0.3362, 0.6033], ["Si", 0.3388, 0.6695, 0.6018], ["Si", 0.3366, 0.1746, 0.6038], ["Si", 0.5028, 0.5026, 0.6041], ["Si", 0.668, 0.8376, 0.6037], ["Si", 0.5023, 0.0032, 0.6048], ["Si", 0.6706, 0.3364, 0.6045], ["Si", 0.8337, 0.6667, 0.6043], ["Si", 0.8325, 0.1677, 0.6049], ["C", 0.1725, 0.6738, 0.5902], ["C", 0.3359, 0.0054, 0.5911], ["C", 0.1679, 0.1699, 0.5899], ["C", 0.3357, 0.5, 0.5897], ["C", 0.5041, 0.8384, 0.5894], ["C", 0.5041, 0.3375, 0.5903], ["C", 0.6682, 0.6696, 0.5906], ["C", 0.8369, 0.0028, 0.5904], ["C", 0.6679, 0.1692, 0.5905], ["C", 0.8368, 0.5032, 0.5907], ["C", 0.0038, 0.8339, 0.5916], ["C", 0.9991, 0.3372, 0.591], ["Si", 0.1672, 0.6682, 0.5487], ["Si", 0.3336, 0.0006, 0.549], ["Si", 0.1666, 0.167, 0.5484], ["Si", 0.3338, 0.4996, 0.5483], ["Si", 0.5009, 0.8346, 0.5483], ["Si", 0.5007, 0.3339, 0.5486], ["Si", 0.6667, 0.667, 0.5486], ["Si", 0.8339, 0.0007, 0.5487], ["Si", 0.6668, 0.1671, 0.5489], ["Si", 0.834, 0.5004, 0.5489], ["Si", 0.0009, 0.833, 0.5491], ["Si", 0.9993, 0.334, 0.549], ["C", 0.1667, 0.5, 0.5348], ["C", 0.3333, 0.8333, 0.5348], ["C", 0.1667, 1.0, 0.5348], ["C", 0.3333, 0.3333, 0.5348], ["C", 0.5, 0.6667, 0.5348], ["C", 0.5, 0.1667, 0.5348], ["C", 0.6667, 0.5, 0.5348], ["C", 0.8333, 0.8333, 0.5348], ["C", 0.6667, 1.0, 0.5348], ["C", 0.8333, 0.3333, 0.5348], ["C", 0.0, 0.6667, 0.5348], ["C", 0.0, 0.1667, 0.5348], ["Si", 0.1667, 0.5, 0.493], ["Si", 0.3333, 0.8333, 0.493], ["Si", 0.1667, 1.0, 0.493], ["Si", 0.3333, 0.3333, 0.493], ["Si", 0.5, 0.6667, 0.493], ["Si", 0.5, 0.1667, 0.493], ["Si", 0.6667, 0.5, 0.493], ["Si", 0.8333, 0.8333, 0.493], ["Si", 0.6667, 1.0, 0.493], ["Si", 0.8333, 0.3333, 0.493], ["Si", 0.0, 0.6667, 0.493], ["Si", 0.0, 0.1667, 0.493], ["C", 0.1667, 0.6667, 0.4791], ["C", 0.3333, 0.0, 0.4791], ["C", 0.1667, 0.1667, 0.4791], ["C", 0.3333, 0.5, 0.4791], ["C", 0.5, 0.8333, 0.4791], ["C", 0.5, 0.3333, 0.4791], ["C", 0.6667, 0.6667, 0.4791], ["C", 0.8333, 0.0, 0.4791], ["C", 0.6667, 0.1667, 0.4791], ["C", 0.8333, 0.5, 0.4791], ["C", 0.0, 0.8333, 0.4791], ["C", 0.0, 0.3333, 0.4791], ["Si", 0.1667, 0.6667, 0.4375], ["Si", 0.3333, 0.0, 0.4375], ["Si", 0.1667, 0.1667, 0.4375], ["Si", 0.3333, 0.5, 0.4375], ["Si", 0.5, 0.8333, 0.4375], ["Si", 0.5, 0.3333, 0.4375], ["Si", 0.6667, 0.6667, 0.4375], ["Si", 0.8333, 0.0, 0.4375], ["Si", 0.6667, 0.1667, 0.4375], ["Si", 0.8333, 0.5, 0.4375], ["Si", 0.0, 0.8333, 0.4375], ["Si", 0.0, 0.3333, 0.4375], ["C", 1.0, 0.5, 0.4238], ["C", 0.1667, 0.8333, 0.4238], ["C", 0.0, 0.0, 0.4238], ["C", 0.1667, 0.3333, 0.4238], ["C", 0.3333, 0.6667, 0.4238], ["C", 0.3333, 0.1667, 0.4238], ["C", 0.5, 0.5, 0.4238], ["C", 0.6667, 0.8333, 0.4238], ["C", 0.5, 1.0, 0.4238], ["C", 0.6667, 0.3333, 0.4238], ["C", 0.8333, 0.6667, 0.4238], ["C", 0.8333, 0.1667, 0.4238], ["Si", 1.0, 0.5, 0.382], ["Si", 0.1667, 0.8333, 0.382], ["Si", 0.0, 0.0, 0.382], ["Si", 0.1667, 0.3333, 0.382], ["Si", 0.3333, 0.6667, 0.382], ["Si", 0.3333, 0.1667, 0.382], ["Si", 0.5, 0.5, 0.382], ["Si", 0.6667, 0.8333, 0.382], ["Si", 0.5, 1.0, 0.382], ["Si", 0.6667, 0.3333, 0.382], ["Si", 0.8333, 0.6667, 0.382], ["Si", 0.8333, 0.1667, 0.382], ["C", 0.1667, 0.6667, 0.3681], ["C", 0.3333, 0.0, 0.3681], ["C", 0.1667, 0.1667, 0.3681], ["C", 0.3333, 0.5, 0.3681], ["C", 0.5, 0.8333, 0.3681], ["C", 0.5, 0.3333, 0.3681], ["C", 0.6667, 0.6667, 0.3681], ["C", 0.8333, 0.0, 0.3681], ["C", 0.6667, 0.1667, 0.3681], ["C", 0.8333, 0.5, 0.3681], ["C", 0.0, 0.8333, 0.3681], ["C", 0.0, 0.3333, 0.3681], ["H", 0.1667, 0.6667, 0.3445], ["H", 0.3333, 0.0, 0.3445], ["H", 0.1667, 0.1667, 0.3445], ["H", 0.3333, 0.5, 0.3445], ["H", 0.5, 0.8333, 0.3445], ["H", 0.5, 0.3333, 0.3445], ["H", 0.6667, 0.6667, 0.3445], ["H", 0.8333, 0.0, 0.3445], ["H", 0.6667, 0.1667, 0.3445], ["H", 0.8333, 0.5, 0.3445], ["H", 0.0, 0.8333, 0.3445], ["H", 0.0, 0.3333, 0.3445], ["Si", 0.0009, 0.5011, 0.0003], ["Si", 0.1689, 0.8349, 0.999], ["Si", 0.999, 0.9999, 0.0014], ["Si", 0.1676, 0.3367, 0.9984], ["Si", 0.3339, 0.6672, 0.0018], ["Si", 0.3284, 0.1656, 0.002], ["Si", 0.5034, 0.501, 0.0025], ["Si", 0.67, 0.8357, 0.0007], ["Si", 0.4998, 0.9988, 0.9994], ["Si", 0.662, 0.3309, 0.9989], ["Si", 0.8346, 0.6654, 0.9984], ["Si", 0.8374, 0.1684, 0.9978], ["C", 0.1673, 0.6692, 0.0141], ["C", 0.3333, 1.0, 0.0136], ["C", 0.1644, 0.1697, 0.0142], ["C", 0.334, 0.4997, 0.0139], ["C", 0.5016, 0.8343, 0.0141], ["C", 0.4982, 0.3316, 0.0147], ["C", 0.6705, 0.6684, 0.0141], ["C", 0.8338, 0.0026, 0.014], ["C", 0.6682, 0.1665, 0.0119], ["C", 0.8307, 0.4978, 0.013], ["C", 0.001, 0.8318, 0.0132], ["C", 0.0015, 0.3342, 0.013], ["Si", 0.1666, 0.6675, 0.0556], ["Si", 0.3331, 0.9995, 0.0554], ["Si", 0.1661, 0.1678, 0.0557], ["Si", 0.3328, 0.4994, 0.0557], ["Si", 0.5005, 0.8338, 0.0556], ["Si", 0.5, 0.3329, 0.056], ["Si", 0.668, 0.6672, 0.0556], ["Si", 0.8333, 0.0009, 0.0555], ["Si", 0.6674, 0.1668, 0.0546], ["Si", 0.8326, 0.4996, 0.055], ["Si", 0.0002, 0.8325, 0.0552], ["Si", 0.0002, 0.333, 0.055], ["C", 0.1667, 0.5, 0.0692], ["C", 0.3333, 0.8333, 0.0692], ["C", 0.1667, 1.0, 0.0692], ["C", 0.3333, 0.3333, 0.0692], ["C", 0.5, 0.6667, 0.0692], ["C", 0.5, 0.1667, 0.0692], ["C", 0.6667, 0.5, 0.0692], ["C", 0.8333, 0.8333, 0.0692], ["C", 0.6667, 1.0, 0.0692], ["C", 0.8333, 0.3333, 0.0692], ["C", 0.0, 0.6667, 0.0692], ["C", 0.0, 0.1667, 0.0692], ["Si", 0.1667, 0.5, 0.111], ["Si", 0.3333, 0.8333, 0.111], ["Si", 0.1667, 1.0, 0.111], ["Si", 0.3333, 0.3333, 0.111], ["Si", 0.5, 0.6667, 0.111], ["Si", 0.5, 0.1667, 0.111], ["Si", 0.6667, 0.5, 0.111], ["Si", 0.8333, 0.8333, 0.111], ["Si", 0.6667, 1.0, 0.111], ["Si", 0.8333, 0.3333, 0.111], ["Si", 0.0, 0.6667, 0.111], ["Si", 0.0, 0.1667, 0.111], ["C", 0.1667, 0.6667, 0.1249], ["C", 0.3333, 0.0, 0.1249], ["C", 0.1667, 0.1667, 0.1249], ["C", 0.3333, 0.5, 0.1249], ["C", 0.5, 0.8333, 0.1249], ["C", 0.5, 0.3333, 0.1249], ["C", 0.6667, 0.6667, 0.1249], ["C", 0.8333, 0.0, 0.1249], ["C", 0.6667, 0.1667, 0.1249], ["C", 0.8333, 0.5, 0.1249], ["C", 0.0, 0.8333, 0.1249], ["C", 0.0, 0.3333, 0.1249], ["Si", 0.1667, 0.6667, 0.1665], ["Si", 0.3333, 0.0, 0.1665], ["Si", 0.1667, 0.1667, 0.1665], ["Si", 0.3333, 0.5, 0.1665], ["Si", 0.5, 0.8333, 0.1665], ["Si", 0.5, 0.3333, 0.1665], ["Si", 0.6667, 0.6667, 0.1665], ["Si", 0.8333, 0.0, 0.1665], ["Si", 0.6667, 0.1667, 0.1665], ["Si", 0.8333, 0.5, 0.1665], ["Si", 0.0, 0.8333, 0.1665], ["Si", 0.0, 0.3333, 0.1665], ["C", 1.0, 0.5, 0.1802], ["C", 0.1667, 0.8333, 0.1802], ["C", 0.0, 0.0, 0.1802], ["C", 0.1667, 0.3333, 0.1802], ["C", 0.3333, 0.6667, 0.1802], ["C", 0.3333, 0.1667, 0.1802], ["C", 0.5, 0.5, 0.1802], ["C", 0.6667, 0.8333, 0.1802], ["C", 0.5, 1.0, 0.1802], ["C", 0.6667, 0.3333, 0.1802], ["C", 0.8333, 0.6667, 0.1802], ["C", 0.8333, 0.1667, 0.1802], ["Si", 1.0, 0.5, 0.222], ["Si", 0.1667, 0.8333, 0.222], ["Si", 0.0, 0.0, 0.222], ["Si", 0.1667, 0.3333, 0.222], ["Si", 0.3333, 0.6667, 0.222], ["Si", 0.3333, 0.1667, 0.222], ["Si", 0.5, 0.5, 0.222], ["Si", 0.6667, 0.8333, 0.222], ["Si", 0.5, 1.0, 0.222], ["Si", 0.6667, 0.3333, 0.222], ["Si", 0.8333, 0.6667, 0.222], ["Si", 0.8333, 0.1667, 0.222], ["C", 0.1667, 0.6667, 0.2359], ["C", 0.3333, 0.0, 0.2359], ["C", 0.1667, 0.1667, 0.2359], ["C", 0.3333, 0.5, 0.2359], ["C", 0.5, 0.8333, 0.2359], ["C", 0.5, 0.3333, 0.2359], ["C", 0.6667, 0.6667, 0.2359], ["C", 0.8333, 0.0, 0.2359], ["C", 0.6667, 0.1667, 0.2359], ["C", 0.8333, 0.5, 0.2359], ["C", 0.0, 0.8333, 0.2359], ["C", 0.0, 0.3333, 0.2359], ["H", 0.1667, 0.6667, 0.2595], ["H", 0.3333, 0.0, 0.2595], ["H", 0.1667, 0.1667, 0.2595], ["H", 0.3333, 0.5, 0.2595], ["H", 0.5, 0.8333, 0.2595], ["H", 0.5, 0.3333, 0.2595], ["H", 0.6667, 0.6667, 0.2595], ["H", 0.8333, 0.0, 0.2595], ["H", 0.6667, 0.1667, 0.2595], ["H", 0.8333, 0.5, 0.2595], ["H", 0.0, 0.8333, 0.2595], ["H", 0.0, 0.3333, 0.2595], ["O", 0.8777, 0.4563, 0.9101], ["O", 0.6311, 0.8162, 0.8652], ["Hf", 0.2932, 0.7242, 0.6733], ["O", 0.7097, 0.6557, 0.9021], ["Sr", 0.9897, 0.0679, 0.7296], ["O", 0.4584, 0.8798, 0.8331], ["O", 0.6311, 0.3219, 0.9632], ["O", 0.722, 0.1816, 0.6983], ["O", 0.7517, 0.6804, 0.695], ["O", 0.9011, 0.1669, 0.7737], ["Sr", 0.5563, 0.6389, 0.7328], ["Hf", 0.96, 0.6967, 0.71], ["O", 0.2105, 0.0237, 0.8483], ["O", 0.5747, 0.1558, 0.8549], ["Hf", 0.7734, 0.3393, 0.8768], ["O", 0.4251, 0.6558, 0.7857], ["O", 0.9362, 0.4097, 0.8481], ["Sr", 0.7428, 0.3, 0.7429], ["O", 0.4698, 0.8561, 0.695], ["Hf", 0.9097, 0.2773, 0.8136], ["O", 0.4293, 0.4678, 0.9161], ["O", 0.4627, 0.7231, 0.9192], ["Hf", 0.5087, 0.7093, 0.8279], ["O", 0.5788, 0.0065, 0.7704], ["O", 0.7988, 0.9739, 0.6916], ["O", 0.33, 0.1884, 0.64], ["Hf", 0.4706, 0.309, 0.9389], ["O", 0.2046, 0.1089, 0.7573], ["O", 0.1228, 0.3656, 0.9002], ["Hf", 0.2661, 0.4526, 0.7839], ["O", 0.5032, 0.2201, 0.7506], ["Hf", 0.5288, 0.0856, 0.8078], ["Hf", 0.1982, 0.3479, 0.855], ["O", 0.1994, 0.2119, 0.692], ["Hf", 0.6519, 0.0203, 0.6721], ["O", 0.009, 0.5115, 0.9649], ["O", 0.0023, 0.9999, 0.9659], ["O", 0.3555, 0.3112, 0.8681], ["Hf", 0.9837, 0.6322, 0.9337], ["O", 0.1959, 0.8563, 0.6436], ["Hf", 0.6093, 0.6737, 0.9362], ["O", 0.3518, 0.6693, 0.637], ["Hf", 0.8555, 0.7534, 0.7834], ["O", 0.4298, 0.956, 0.8953], ["O", 0.0257, 0.5358, 0.6407], ["Hf", 0.3207, 0.3983, 0.6688], ["O", 0.7083, 0.4582, 0.8546], ["O", 0.1526, 0.7197, 0.7038], ["O", 0.5455, 0.5411, 0.8344], ["Hf", 0.1159, 0.9932, 0.9328], ["O", 0.3139, 0.1631, 0.9658], ["O", 0.7259, 0.0731, 0.8237], ["O", 0.7155, 0.8112, 0.8099], ["Sr", 0.921, 0.9293, 0.856], ["Hf", 0.362, 0.2417, 0.7288], ["Hf", 0.5947, 0.9782, 0.8687], ["O", 0.2423, 0.2977, 0.8113], ["O", 0.3254, 0.4057, 0.7466], ["Hf", 0.263, 0.5149, 0.9301], ["O", 0.5131, 0.4996, 0.9658], ["O", 0.8185, 0.1559, 0.6409], ["O", 0.0115, 0.9395, 0.8032], ["Sr", 0.9578, 0.3546, 0.6739], ["O", 0.1633, 0.3388, 0.6394], ["O", 0.9975, 0.062, 0.9091], ["Hf", 0.6557, 0.4448, 0.8096], ["O", 0.4599, 0.2346, 0.814], ["Sr", 0.3564, 0.9278, 0.7405], ["O", 0.6772, 0.8325, 0.9648], ["Hf", 0.364, 0.8385, 0.9331], ["O", 0.8545, 0.1732, 0.9616], ["O", 0.2818, 0.5385, 0.6892], ["O", 0.019, 0.8965, 0.6927], ["O", 0.8374, 0.6606, 0.9618], ["Hf", 0.6762, 0.4857, 0.6704], ["O", 0.8723, 0.6216, 0.8123], ["O", 0.975, 0.7317, 0.7515], ["O", 0.571, 0.3202, 0.8996], ["Hf", 0.8354, 0.8506, 0.6659], ["O", 0.7756, 0.1482, 0.8932], ["Hf", 0.2057, 0.0305, 0.6688], ["O", 0.1742, 0.839, 0.9613], ["O", 0.0816, 0.453, 0.7919], ["O", 0.8283, 0.4854, 0.6988], ["O", 0.674, 0.3483, 0.6407], ["O", 0.012, 0.9958, 0.6404], ["Sr", 0.1192, 0.6609, 0.8251], ["O", 0.7297, 0.3008, 0.7993], ["O", 0.2894, 0.5521, 0.8413], ["O", 0.0374, 0.8151, 0.9102], ["Hf", 0.9414, 0.2009, 0.9218], ["O", 0.3165, 0.9633, 0.7941], ["O", 0.5044, 0.9988, 0.6405], ["Hf", 0.7361, 0.9736, 0.7827], ["O", 0.4948, 0.4095, 0.6963], ["O", 0.8165, 0.6631, 0.6411], ["Hf", 0.5668, 0.4929, 0.8767], ["O", 0.0037, 0.1968, 0.8427], ["O", 0.1737, 0.353, 0.9613], ["Hf", 0.3824, 0.134, 0.8722], ["O", 0.6764, 0.8468, 0.6402], ["O", 0.6631, 0.5549, 0.7736], ["O", 0.1844, 0.6514, 0.9187], ["O", 0.4846, 0.9815, 0.9635], ["O", 0.3312, 0.6641, 0.9658], ["O", 0.7809, 0.8611, 0.7534], ["Hf", 0.2261, 0.0877, 0.8016], ["O", 0.3106, 0.1228, 0.9136], ["O", 0.3352, 0.0679, 0.7017], ["O", 0.5056, 0.4974, 0.6413]]}, "structure_after_r2scan": {"lattice_angstrom": [[9.228, 5.328, 0.0], [-9.228, 5.328, 0.0], [0.0, 0.0, 45.371]], "sites_fractional": [["Si", 0.0082, 0.5095, 0.606], ["Si", 0.1709, 0.8364, 0.6059], ["Si", 0.0005, 0.0002, 0.6037], ["Si", 0.1611, 0.3327, 0.6028], ["Si", 0.337, 0.6688, 0.602], ["Si", 0.3324, 0.171, 0.6042], ["Si", 0.4978, 0.4993, 0.6042], ["Si", 0.6642, 0.8351, 0.6032], ["Si", 0.4991, 0.0023, 0.6041], ["Si", 0.6684, 0.3346, 0.6046], ["Si", 0.8296, 0.664, 0.6044], ["Si", 0.8279, 0.164, 0.6051], ["C", 0.1705, 0.6721, 0.5901], ["C", 0.3325, 0.0035, 0.591], ["C", 0.165, 0.1671, 0.5899], ["C", 0.3322, 0.4983, 0.5898], ["C", 0.5013, 0.837, 0.5892], ["C", 0.5009, 0.3348, 0.5907], ["C", 0.6643, 0.6667, 0.5907], ["C", 0.8339, 0.0006, 0.5904], ["C", 0.6655, 0.1681, 0.5903], ["C", 0.836, 0.5018, 0.5912], ["C", 0.9999, 0.8315, 0.5916], ["C", 0.9956, 0.3349, 0.5912], ["Si", 0.1669, 0.6679, 0.5487], ["Si", 0.333, 0.0004, 0.549], ["Si", 0.1661, 0.1664, 0.5484], ["Si", 0.3334, 0.4994, 0.5483], ["Si", 0.5005, 0.8344, 0.5482], ["Si", 0.5001, 0.3333, 0.5488], ["Si", 0.6659, 0.6663, 0.5487], ["Si", 0.8336, 0.0004, 0.5487], ["Si", 0.6665, 0.1671, 0.5488], ["Si", 0.8342, 0.5002, 0.5491], ["Si", 0.0001, 0.8324, 0.5491], ["Si", 0.9984, 0.3336, 0.5491], ["C", 0.1667, 0.5, 0.5348], ["C", 0.3333, 0.8333, 0.5348], ["C", 0.1667, 1.0, 0.5348], ["C", 0.3333, 0.3333, 0.5348], ["C", 0.5, 0.6667, 0.5348], ["C", 0.5, 0.1667, 0.5348], ["C", 0.6667, 0.5, 0.5348], ["C", 0.8333, 0.8333, 0.5348], ["C", 0.6667, 1.0, 0.5348], ["C", 0.8333, 0.3333, 0.5348], ["C", 0.0, 0.6667, 0.5348], ["C", 0.0, 0.1667, 0.5348], ["Si", 0.1667, 0.5, 0.493], ["Si", 0.3333, 0.8333, 0.493], ["Si", 0.1667, 1.0, 0.493], ["Si", 0.3333, 0.3333, 0.493], ["Si", 0.5, 0.6667, 0.493], ["Si", 0.5, 0.1667, 0.493], ["Si", 0.6667, 0.5, 0.493], ["Si", 0.8333, 0.8333, 0.493], ["Si", 0.6667, 1.0, 0.493], ["Si", 0.8333, 0.3333, 0.493], ["Si", 0.0, 0.6667, 0.493], ["Si", 0.0, 0.1667, 0.493], ["C", 0.1667, 0.6667, 0.4791], ["C", 0.3333, 0.0, 0.4791], ["C", 0.1667, 0.1667, 0.4791], ["C", 0.3333, 0.5, 0.4791], ["C", 0.5, 0.8333, 0.4791], ["C", 0.5, 0.3333, 0.4791], ["C", 0.6667, 0.6667, 0.4791], ["C", 0.8333, 0.0, 0.4791], ["C", 0.6667, 0.1667, 0.4791], ["C", 0.8333, 0.5, 0.4791], ["C", 0.0, 0.8333, 0.4791], ["C", 0.0, 0.3333, 0.4791], ["Si", 0.1667, 0.6667, 0.4375], ["Si", 0.3333, 0.0, 0.4375], ["Si", 0.1667, 0.1667, 0.4375], ["Si", 0.3333, 0.5, 0.4375], ["Si", 0.5, 0.8333, 0.4375], ["Si", 0.5, 0.3333, 0.4375], ["Si", 0.6667, 0.6667, 0.4375], ["Si", 0.8333, 0.0, 0.4375], ["Si", 0.6667, 0.1667, 0.4375], ["Si", 0.8333, 0.5, 0.4375], ["Si", 0.0, 0.8333, 0.4375], ["Si", 0.0, 0.3333, 0.4375], ["C", 1.0, 0.5, 0.4238], ["C", 0.1667, 0.8333, 0.4238], ["C", 0.0, 0.0, 0.4238], ["C", 0.1667, 0.3333, 0.4238], ["C", 0.3333, 0.6667, 0.4238], ["C", 0.3333, 0.1667, 0.4238], ["C", 0.5, 0.5, 0.4238], ["C", 0.6667, 0.8333, 0.4238], ["C", 0.5, 1.0, 0.4238], ["C", 0.6667, 0.3333, 0.4238], ["C", 0.8333, 0.6667, 0.4238], ["C", 0.8333, 0.1667, 0.4238], ["Si", 1.0, 0.5, 0.382], ["Si", 0.1667, 0.8333, 0.382], ["Si", 0.0, 0.0, 0.382], ["Si", 0.1667, 0.3333, 0.382], ["Si", 0.3333, 0.6667, 0.382], ["Si", 0.3333, 0.1667, 0.382], ["Si", 0.5, 0.5, 0.382], ["Si", 0.6667, 0.8333, 0.382], ["Si", 0.5, 1.0, 0.382], ["Si", 0.6667, 0.3333, 0.382], ["Si", 0.8333, 0.6667, 0.382], ["Si", 0.8333, 0.1667, 0.382], ["C", 0.1667, 0.6667, 0.3681], ["C", 0.3333, 0.0, 0.3681], ["C", 0.1667, 0.1667, 0.3681], ["C", 0.3333, 0.5, 0.3681], ["C", 0.5, 0.8333, 0.3681], ["C", 0.5, 0.3333, 0.3681], ["C", 0.6667, 0.6667, 0.3681], ["C", 0.8333, 0.0, 0.3681], ["C", 0.6667, 0.1667, 0.3681], ["C", 0.8333, 0.5, 0.3681], ["C", 0.0, 0.8333, 0.3681], ["C", 0.0, 0.3333, 0.3681], ["H", 0.1667, 0.6667, 0.3445], ["H", 0.3333, 0.0, 0.3445], ["H", 0.1667, 0.1667, 0.3445], ["H", 0.3333, 0.5, 0.3445], ["H", 0.5, 0.8333, 0.3445], ["H", 0.5, 0.3333, 0.3445], ["H", 0.6667, 0.6667, 0.3445], ["H", 0.8333, 0.0, 0.3445], ["H", 0.6667, 0.1667, 0.3445], ["H", 0.8333, 0.5, 0.3445], ["H", 0.0, 0.8333, 0.3445], ["H", 0.0, 0.3333, 0.3445], ["Si", 0.0028, 0.4966, 0.999], ["Si", 0.1665, 0.8341, 0.9991], ["Si", 0.9985, 0.999, 0.0013], ["Si", 0.1662, 0.3309, 0.0], ["Si", 0.3372, 0.6665, 0.9996], ["Si", 0.3284, 0.1621, 0.0025], ["Si", 0.5013, 0.4994, 0.0008], ["Si", 0.6699, 0.8328, 0.0004], ["Si", 0.4973, 0.9971, 0.9995], ["Si", 0.6606, 0.3285, 0.9987], ["Si", 0.8361, 0.6632, 0.9989], ["Si", 0.8338, 0.165, 0.9984], ["C", 0.1686, 0.6668, 0.0124], ["C", 0.332, 0.9971, 0.0143], ["C", 0.1645, 0.1658, 0.0149], ["C", 0.334, 0.4993, 0.0135], ["C", 0.5014, 0.8323, 0.0135], ["C", 0.4978, 0.3316, 0.0143], ["C", 0.6694, 0.6648, 0.0135], ["C", 0.8327, 0.0001, 0.014], ["C", 0.6659, 0.1646, 0.0122], ["C", 0.8329, 0.4946, 0.0123], ["C", 0.0001, 0.8313, 0.0135], ["C", 0.9998, 0.331, 0.0133], ["Si", 0.1671, 0.667, 0.0549], ["Si", 0.3327, 0.9989, 0.0557], ["Si", 0.166, 0.1668, 0.056], ["Si", 0.3333, 0.5, 0.0554], ["Si", 0.5001, 0.8331, 0.0553], ["Si", 0.4999, 0.3333, 0.0557], ["Si", 0.6675, 0.6662, 0.0553], ["Si", 0.8329, 0.0003, 0.0554], ["Si", 0.6667, 0.1664, 0.0547], ["Si", 0.8331, 0.4985, 0.0547], ["Si", 0.0001, 0.8327, 0.0553], ["Si", 0.9995, 0.3326, 0.0551], ["C", 0.1667, 0.5, 0.0692], ["C", 0.3333, 0.8333, 0.0692], ["C", 0.1667, 1.0, 0.0692], ["C", 0.3333, 0.3333, 0.0692], ["C", 0.5, 0.6667, 0.0692], ["C", 0.5, 0.1667, 0.0692], ["C", 0.6667, 0.5, 0.0692], ["C", 0.8333, 0.8333, 0.0692], ["C", 0.6667, 1.0, 0.0692], ["C", 0.8333, 0.3333, 0.0692], ["C", 0.0, 0.6667, 0.0692], ["C", 0.0, 0.1667, 0.0692], ["Si", 0.1667, 0.5, 0.111], ["Si", 0.3333, 0.8333, 0.111], ["Si", 0.1667, 1.0, 0.111], ["Si", 0.3333, 0.3333, 0.111], ["Si", 0.5, 0.6667, 0.111], ["Si", 0.5, 0.1667, 0.111], ["Si", 0.6667, 0.5, 0.111], ["Si", 0.8333, 0.8333, 0.111], ["Si", 0.6667, 1.0, 0.111], ["Si", 0.8333, 0.3333, 0.111], ["Si", 0.0, 0.6667, 0.111], ["Si", 0.0, 0.1667, 0.111], ["C", 0.1667, 0.6667, 0.1249], ["C", 0.3333, 0.0, 0.1249], ["C", 0.1667, 0.1667, 0.1249], ["C", 0.3333, 0.5, 0.1249], ["C", 0.5, 0.8333, 0.1249], ["C", 0.5, 0.3333, 0.1249], ["C", 0.6667, 0.6667, 0.1249], ["C", 0.8333, 0.0, 0.1249], ["C", 0.6667, 0.1667, 0.1249], ["C", 0.8333, 0.5, 0.1249], ["C", 0.0, 0.8333, 0.1249], ["C", 0.0, 0.3333, 0.1249], ["Si", 0.1667, 0.6667, 0.1665], ["Si", 0.3333, 0.0, 0.1665], ["Si", 0.1667, 0.1667, 0.1665], ["Si", 0.3333, 0.5, 0.1665], ["Si", 0.5, 0.8333, 0.1665], ["Si", 0.5, 0.3333, 0.1665], ["Si", 0.6667, 0.6667, 0.1665], ["Si", 0.8333, 0.0, 0.1665], ["Si", 0.6667, 0.1667, 0.1665], ["Si", 0.8333, 0.5, 0.1665], ["Si", 0.0, 0.8333, 0.1665], ["Si", 0.0, 0.3333, 0.1665], ["C", 1.0, 0.5, 0.1802], ["C", 0.1667, 0.8333, 0.1802], ["C", 0.0, 0.0, 0.1802], ["C", 0.1667, 0.3333, 0.1802], ["C", 0.3333, 0.6667, 0.1802], ["C", 0.3333, 0.1667, 0.1802], ["C", 0.5, 0.5, 0.1802], ["C", 0.6667, 0.8333, 0.1802], ["C", 0.5, 1.0, 0.1802], ["C", 0.6667, 0.3333, 0.1802], ["C", 0.8333, 0.6667, 0.1802], ["C", 0.8333, 0.1667, 0.1802], ["Si", 1.0, 0.5, 0.222], ["Si", 0.1667, 0.8333, 0.222], ["Si", 0.0, 0.0, 0.222], ["Si", 0.1667, 0.3333, 0.222], ["Si", 0.3333, 0.6667, 0.222], ["Si", 0.3333, 0.1667, 0.222], ["Si", 0.5, 0.5, 0.222], ["Si", 0.6667, 0.8333, 0.222], ["Si", 0.5, 1.0, 0.222], ["Si", 0.6667, 0.3333, 0.222], ["Si", 0.8333, 0.6667, 0.222], ["Si", 0.8333, 0.1667, 0.222], ["C", 0.1667, 0.6667, 0.2359], ["C", 0.3333, 0.0, 0.2359], ["C", 0.1667, 0.1667, 0.2359], ["C", 0.3333, 0.5, 0.2359], ["C", 0.5, 0.8333, 0.2359], ["C", 0.5, 0.3333, 0.2359], ["C", 0.6667, 0.6667, 0.2359], ["C", 0.8333, 0.0, 0.2359], ["C", 0.6667, 0.1667, 0.2359], ["C", 0.8333, 0.5, 0.2359], ["C", 0.0, 0.8333, 0.2359], ["C", 0.0, 0.3333, 0.2359], ["H", 0.1667, 0.6667, 0.2595], ["H", 0.3333, 0.0, 0.2595], ["H", 0.1667, 0.1667, 0.2595], ["H", 0.3333, 0.5, 0.2595], ["H", 0.5, 0.8333, 0.2595], ["H", 0.5, 0.3333, 0.2595], ["H", 0.6667, 0.6667, 0.2595], ["H", 0.8333, 0.0, 0.2595], ["H", 0.6667, 0.1667, 0.2595], ["H", 0.8333, 0.5, 0.2595], ["H", 0.0, 0.8333, 0.2595], ["H", 0.0, 0.3333, 0.2595], ["O", 0.8504, 0.4524, 0.9093], ["O", 0.6017, 0.8021, 0.8636], ["Hf", 0.2598, 0.6967, 0.6722], ["O", 0.6675, 0.6444, 0.9055], ["Sr", 0.9671, 0.0602, 0.7294], ["O", 0.425, 0.8666, 0.8359], ["O", 0.627, 0.3187, 0.9629], ["O", 0.6979, 0.1635, 0.698], ["O", 0.7321, 0.67, 0.6944], ["O", 0.8667, 0.1571, 0.7709], ["Sr", 0.5273, 0.6269, 0.7318], ["Hf", 0.9354, 0.6833, 0.7107], ["O", 0.1745, 0.0275, 0.8496], ["O", 0.5467, 0.1361, 0.8572], ["Hf", 0.7382, 0.3264, 0.8771], ["O", 0.3964, 0.6505, 0.7841], ["O", 0.8968, 0.3918, 0.8477], ["Sr", 0.7128, 0.2806, 0.7426], ["O", 0.4416, 0.8358, 0.6933], ["Hf", 0.8745, 0.2621, 0.8125], ["O", 0.3788, 0.5066, 0.9133], ["O", 0.504, 0.8266, 0.9146], ["Hf", 0.4812, 0.7046, 0.8268], ["O", 0.5408, 0.9901, 0.77], ["O", 0.7816, 0.9618, 0.6913], ["O", 0.32, 0.1799, 0.6407], ["Hf", 0.4619, 0.3089, 0.9413], ["O", 0.1775, 0.0945, 0.7577], ["O", 0.0689, 0.3338, 0.9022], ["Hf", 0.2379, 0.445, 0.7846], ["O", 0.4792, 0.2204, 0.754], ["Hf", 0.4992, 0.0686, 0.8098], ["Hf", 0.1676, 0.3374, 0.8541], ["O", 0.1797, 0.1981, 0.6918], ["Hf", 0.6293, 0.0016, 0.6718], ["O", 0.0229, 0.5014, 0.9625], ["O", 0.9996, 0.0026, 0.9658], ["O", 0.3294, 0.3158, 0.869], ["Hf", 0.9699, 0.6246, 0.933], ["O", 0.186, 0.8503, 0.6432], ["Hf", 0.5566, 0.6855, 0.934], ["O", 0.3509, 0.6709, 0.6373], ["Hf", 0.8228, 0.739, 0.7828], ["O", 0.3719, 0.9605, 0.8962], ["O", 0.0356, 0.5361, 0.6415], ["Hf", 0.3033, 0.3822, 0.6688], ["O", 0.6698, 0.4439, 0.8549], ["O", 0.127, 0.7043, 0.7041], ["O", 0.516, 0.5348, 0.8336], ["Hf", 0.0906, 0.9836, 0.9303], ["O", 0.316, 0.1555, 0.9666], ["O", 0.697, 0.0582, 0.8201], ["O", 0.6853, 0.8019, 0.8079], ["Sr", 0.8822, 0.9217, 0.8535], ["Hf", 0.3379, 0.2304, 0.7302], ["Hf", 0.5434, 0.9482, 0.8752], ["O", 0.2144, 0.2869, 0.8114], ["O", 0.2946, 0.392, 0.7476], ["Hf", 0.1965, 0.4835, 0.9331], ["O", 0.5023, 0.4977, 0.9635], ["O", 0.8076, 0.1473, 0.6409], ["O", 0.9832, 0.9223, 0.803], ["Sr", 0.9326, 0.3415, 0.6738], ["O", 0.1542, 0.3303, 0.6387], ["O", 0.9511, 0.0258, 0.9074], ["Hf", 0.6211, 0.4309, 0.8097], ["O", 0.4266, 0.2148, 0.8184], ["Sr", 0.3178, 0.9021, 0.7413], ["O", 0.6728, 0.8249, 0.9647], ["Hf", 0.342, 0.8471, 0.9338], ["O", 0.8415, 0.1677, 0.9621], ["O", 0.2517, 0.5158, 0.6886], ["O", 0.0034, 0.8847, 0.693], ["O", 0.8501, 0.656, 0.9632], ["Hf", 0.6575, 0.477, 0.6701], ["O", 0.8341, 0.6062, 0.8126], ["O", 0.948, 0.715, 0.7523], ["O", 0.5404, 0.3204, 0.9002], ["Hf", 0.8245, 0.8435, 0.6655], ["O", 0.7338, 0.1284, 0.8935], ["Hf", 0.1926, 0.0195, 0.6691], ["O", 0.1666, 0.8364, 0.9615], ["O", 0.0489, 0.4379, 0.7911], ["O", 0.8074, 0.4726, 0.699], ["O", 0.6729, 0.3465, 0.6409], ["O", 0.0037, 0.9894, 0.6405], ["Sr", 0.0789, 0.6444, 0.8254], ["O", 0.6954, 0.2871, 0.7996], ["O", 0.2561, 0.5376, 0.8384], ["O", 0.0241, 0.8022, 0.9092], ["Hf", 0.8943, 0.1629, 0.9207], ["O", 0.2854, 0.9483, 0.7957], ["O", 0.4986, 0.0012, 0.6397], ["Hf", 0.703, 0.9622, 0.7802], ["O", 0.4753, 0.3974, 0.697], ["O", 0.808, 0.657, 0.6413], ["Hf", 0.5358, 0.4935, 0.8767], ["O", 0.9731, 0.186, 0.8414], ["O", 0.1711, 0.3386, 0.9637], ["Hf", 0.3528, 0.1317, 0.8724], ["O", 0.6674, 0.8409, 0.6397], ["O", 0.6306, 0.5433, 0.7736], ["O", 0.1746, 0.6515, 0.9178], ["O", 0.4755, 0.9829, 0.9639], ["O", 0.3476, 0.6659, 0.9622], ["O", 0.7555, 0.8485, 0.7521], ["Hf", 0.1966, 0.0741, 0.8024], ["O", 0.2762, 0.1382, 0.9135], ["O", 0.317, 0.0584, 0.7035], ["O", 0.4939, 0.4887, 0.6415]]}, "definitions": "The barrier for holes is the channel's valence edge less the insulator's, and that for electrons is the insulator's conduction edge less the channel's. By our own rule, the glass's valence edge passes over one filled level for every 20 anions, which in oxides usually puts it 0.2 to 0.7 eV under the highest, and with nitrogen can put it further. Its conduction edge passes over up to as many empty levels that are spread over fewer than ten atoms.", "run_times": ["r²SCAN and HSE06 on the channel's crystal (8 atoms): 8 s on 16 vCPUs (Intel Xeon).", "melt, quench and vibrations of the glass with PET-MAD, 6 runs (98 atoms): 1,876 to 2,606 s each on 4 vCPUs (AMD EPYC).", "r²SCAN relaxation of the glass in the DFT code, 6 runs (98 atoms): 123 to 429 s each on 16 vCPUs (AMD EPYC, Intel Xeon).", "levels of the glass in the DFT code, once with HSE06 and twice with dielectric-dependent PBE0, 6 runs (98 atoms): 647 to 1,351 s each on 16 vCPUs (AMD EPYC, Intel Xeon).", "melt and quench of the insulator on the channel with PET-MAD, 10 runs (278 atoms): 771 to 1,670 s each on 16 vCPUs (AMD EPYC, Intel Xeon).", "r²SCAN relaxation of the stack in the DFT code, 10 runs (374 atoms): 268 to 513 s each on 16 vCPUs (AMD EPYC, Intel Xeon)."]}